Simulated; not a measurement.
{"material": "amorphous Zr₇₂Ta₂₈ oxide", "family": "optical oxide films and glasses", "design": {"base": "Zr", "second": "Ta", "second_percent": 28, "third": null, "third_percent": 0, "fourth": null, "fourth_percent": 0}, "nominal_atomic_percent": {"O": 68.15, "Ta": 8.92, "Zr": 22.93}, "method": "One cell of this glass, which learned potentials quenched from the melt and DFT then relaxed. One cell's values scatter about the glass's. Springs kept the hot anions from pairing. So fast a quench leaves more disorder than a real glass has, and the composition may really crystallise or unmix. VASP then calculated the cells in r²SCAN+rVV10 at one k-point, without spin. A cell counts as relaxed if no force is over 0.15 eV/Å. A learned potential proposes how the ions follow a strain or a field, and directions in which it slides are pinned. That can leave one cell's modulus a fifth too high. The moduli are Voigt's averages, an upper bound. Neighbours are counted within 1.32 times the cation's usual distance to its three nearest anions, and their means are over the cations. The mean bond length averages each kind of bond's median. The formation energy is from the elements' crystals and molecules, whose runs had their own cutoff and k-meshes, with no correction. The electrons' responses are plain r²SCAN's. The spectrum is of independent electrons on a finer mesh, with the empty bands raised by HSE06's shift. Tauc's line is fitted where α is 30,000 to 200,000 per cm, and no gap is given where it ends well below the cells' lowest transitions. The index is at 633 nm, from ε∞ in a finite field, with that spectrum's dispersion.", "check_against_measurements": {"summary": "Against measurements on dense films and bulk glasses of oxides and oxynitrides, this method's mean error, and its root-mean-square error in a change, were: density 1% low and 5% (45 cases); Young's modulus 18% low and 21% (29 cases); index 1% high and 3% (34 cases); dielectric constant κ 3% low and 37% (76 cases); Tauc gap 13% low and 23% (31 cases, and 1 with no value). Over amorphous materials of all sorts, they were 1% high and 2% for 50 bond lengths, and 1% high and 13% for 53 coordination numbers. No formation energy or thermal conductivity was compared.", "properties": {"density": {"bar": "met", "least_change_taken_as_resolved": "12%"}, "Young's modulus": {"bar": "missed, with an error in a change of 21% (23% among films), against a bar of 11% and 64% for predicting no change", "least_change_taken_as_resolved": "26%"}, "refractive index": {"bar": "missed, with an error in a change of 4.1% among films, against a bar of 3.5% and 19% for predicting no change", "least_change_taken_as_resolved": "7%"}, "dielectric constant κ": {"bar": "missed, with an error in a change of 37% (45% among films), against a bar of 15% and 90% for predicting no change", "least_change_taken_as_resolved": "57%"}, "Tauc gap": {"bar": "missed, with an error in a change of 23%, against a bar of 9% and 39% for predicting no change", "least_change_taken_as_resolved": "26%"}, "mean bond length": {"bar": "missed, with an error in a change of 2.7% among films, against a bar of 2% and 22% for predicting no change", "least_change_taken_as_resolved": "4%"}, "mean coordination number": {"bar": "missed, with an error in a change of 13% (15% among films), against a bar of 10% and 69% for predicting no change", "least_change_taken_as_resolved": "17%"}}}, "known_limit": "In the comparison with measurements, five of nine films with much La or Zr had a calculated κ of 1.6 to 1.8 times the measured one, though two of LaLuO₃ had a third too little. So a rise in κ that comes from adding either may not be real.", "atoms_in_the_cell": {"O": 66, "Ta": 8, "Zr": 23}, "density_g_per_cm3": 6.324, "youngs_modulus_gpa": 127.875, "mean_coordination": 6.419, "mean_bond_length_angstrom": 2.102, "formation_energy_ev_per_atom": -3.48, "static_dielectric_constant": 23.945, "refractive_index": 2.207, "tauc_gap_ev": 4.715, "bulk_modulus_gpa": 117.52, "shear_modulus_gpa": 48.487, "electronic_dielectric_constant": 4.686, "hse06_gap_between_levels_at_gamma_ev": 4.497, "failures": [], "structure_from_the_learned_potential": {"cubic_cell_side_angstrom": 10.666, "positions_angstrom": {"O": [[9.548, 7.525, 7.356], [1.052, 3.301, 0.246], [6.124, 0.452, 8.334], [4.692, 7.063, 0.702], [2.654, 4.449, 5.7], [10.561, 0.988, 4.435], [4.846, 9.788, 10.568], [5.492, 0.506, 2.403], [8.908, 0.938, 6.741], [9.077, 4.032, 0.653], [7.425, 9.782, 5.736], [1.534, 6.675, 8.378], [2.689, 2.074, 5.184], [0.651, 8.661, 10.013], [9.639, 9.756, 8.415], [0.678, 3.769, 7.983], [7.264, 6.632, 6.474], [4.271, 2.543, 2.679], [7.592, 6.907, 2.598], [8.639, 9.873, 3.114], [0.621, 9.721, 6.253], [4.481, 1.977, 10.652], [9.772, 5.841, 9.641], [6.694, 3.222, 10.265], [3.013, 7.83, 5.758], [10.592, 0.932, 1.874], [0.397, 8.629, 2.642], [2.602, 0.52, 1.457], [4.182, 5.135, 3.3], [7.579, 1.374, 4.195], [7.345, 5.651, 0.402], [7.361, 2.953, 6.803], [2.78, 9.603, 8.868], [2.938, 0.08, 6.68], [2.456, 9.909, 4.19], [6.335, 5.06, 8.586], [5.378, 3.537, 5.237], [4.506, 2.527, 7.974], [5.261, 0.48, 5.353], [3.459, 7.712, 2.841], [4.089, 6.962, 8.579], [3.878, 4.337, 0.66], [4.948, 5.745, 6.536], [2.401, 1.452, 8.932], [6.303, 8.959, 1.998], [2.566, 8.803, 0.895], [9.272, 7.945, 4.796], [1.946, 3.405, 2.997], [0.776, 1.527, 6.941], [7.771, 4.963, 4.776], [9.098, 2.816, 9.153], [0.266, 0.58, 10.11], [9.851, 5.983, 3.115], [2.073, 6.132, 0.294], [5.021, 8.988, 4.124], [5.173, 8.918, 7.1], [0.8, 6.367, 5.283], [9.606, 3.283, 3.085], [8.167, 1.546, 1.427], [10.195, 4.109, 5.567], [6.641, 3.712, 2.501], [1.757, 6.032, 2.893], [8.939, 8.213, 0.812], [2.989, 4.489, 8.554], [7.302, 7.834, 9.335], [8.649, 4.825, 7.554]], "Ta": [[9.148, 1.433, 3.179], [9.187, 8.023, 2.837], [6.643, 4.69, 6.244], [4.153, 9.553, 5.703], [8.091, 4.523, 9.59], [3.425, 6.026, 1.786], [1.522, 0.532, 5.256], [3.821, 3.518, 4.233]], "Zr": [[6.119, 2.194, 1.437], [2.702, 7.793, 9.796], [6.635, 10.157, 3.785], [9.351, 6.109, 5.922], [2.924, 6.108, 6.906], [2.479, 2.784, 7.364], [1.004, 5.0, 9.543], [9.266, 9.433, 6.442], [1.07, 10.542, 8.35], [4.822, 3.825, 9.471], [9.591, 2.851, 7.095], [6.761, 7.589, 0.686], [4.28, 9.52, 1.817], [5.973, 7.244, 7.854], [4.311, 0.451, 9.156], [2.733, 2.524, 1.26], [1.793, 7.75, 4.028], [9.942, 2.181, 0.301], [9.505, 7.953, 9.396], [6.816, 0.997, 6.607], [0.577, 4.632, 3.879], [0.946, 9.978, 1.012], [8.166, 4.897, 2.335]]}}, "structure_relaxed_by_dft": {"cubic_cell_side_angstrom": 10.651, "positions_angstrom": {"O": [[9.52, 7.529, 7.35], [1.049, 3.292, 0.242], [6.147, 0.468, 8.334], [4.669, 7.056, 0.701], [2.675, 4.423, 5.697], [10.531, 1.003, 4.428], [4.839, 9.74, 10.558], [5.498, 0.501, 2.387], [8.882, 0.933, 6.72], [9.068, 4.032, 0.653], [7.386, 9.762, 5.737], [1.532, 6.654, 8.373], [2.699, 2.054, 5.166], [0.661, 8.656, 9.987], [9.622, 9.76, 8.412], [0.689, 3.761, 7.967], [7.255, 6.641, 6.447], [4.263, 2.519, 2.659], [7.574, 6.906, 2.596], [8.629, 9.872, 3.121], [0.619, 9.703, 6.245], [4.476, 1.97, 10.614], [9.748, 5.844, 9.636], [6.683, 3.239, 10.249], [3.016, 7.817, 5.758], [10.559, 0.916, 1.868], [0.404, 8.608, 2.64], [2.604, 0.501, 1.459], [4.169, 5.112, 3.295], [7.543, 1.379, 4.199], [7.336, 5.661, 0.4], [7.37, 2.97, 6.791], [2.793, 9.56, 8.836], [2.912, 0.095, 6.687], [2.452, 9.894, 4.196], [6.354, 5.06, 8.548], [5.392, 3.532, 5.22], [4.519, 2.525, 7.934], [5.232, 0.492, 5.354], [3.45, 7.69, 2.853], [4.091, 6.93, 8.57], [3.882, 4.324, 0.671], [4.947, 5.738, 6.525], [2.419, 1.434, 8.929], [6.291, 8.936, 2.021], [2.557, 8.772, 0.907], [9.271, 7.949, 4.789], [1.95, 3.389, 2.987], [0.772, 1.527, 6.931], [7.789, 4.966, 4.755], [9.083, 2.823, 9.136], [0.273, 0.589, 10.09], [9.845, 5.996, 3.101], [2.063, 6.11, 0.298], [4.985, 8.986, 4.122], [5.14, 8.934, 7.128], [0.812, 6.344, 5.292], [9.598, 3.278, 3.063], [8.143, 1.542, 1.421], [10.189, 4.089, 5.548], [6.623, 3.715, 2.488], [1.751, 6.015, 2.894], [8.927, 8.228, 0.821], [2.984, 4.47, 8.555], [7.281, 7.841, 9.315], [8.669, 4.836, 7.545]], "Ta": [[9.11, 1.424, 3.177], [9.172, 8.006, 2.827], [6.637, 4.7, 6.224], [4.126, 9.554, 5.712], [8.098, 4.533, 9.568], [3.409, 5.997, 1.78], [1.501, 0.536, 5.249], [3.823, 3.488, 4.224]], "Zr": [[6.096, 2.191, 1.424], [2.712, 7.776, 9.793], [6.615, 10.133, 3.79], [9.345, 6.11, 5.908], [2.906, 6.095, 6.899], [2.491, 2.768, 7.354], [0.992, 4.983, 9.537], [9.24, 9.432, 6.43], [1.084, 10.517, 8.343], [4.824, 3.822, 9.438], [9.593, 2.849, 7.08], [6.734, 7.589, 0.683], [4.262, 9.492, 1.844], [5.964, 7.244, 7.833], [4.331, 0.409, 9.135], [2.725, 2.506, 1.246], [1.786, 7.737, 4.03], [9.916, 2.172, 0.305], [9.476, 7.967, 9.378], [6.795, 1.032, 6.59], [0.57, 4.607, 3.859], [0.935, 9.954, 1.011], [8.145, 4.895, 2.34]]}}, "run_times": ["melt and quench on the learned potential PET-MAD-S 1.6 (with VASP's single points, to correct its pressure), 6 runs (97 to 104 atoms): 5,310 to 10,799 s each on 4 vCPUs (AMD EPYC).", "r²SCAN+rVV10 relaxation in VASP, 6 runs (97 to 104 atoms): 208 to 1,345 s each on 16 vCPUs (AMD EPYC, Intel Xeon).", "r²SCAN response to a field in VASP, 4 runs (97 to 104 atoms): 1,460 to 1,926 s each on 16 vCPUs (AMD EPYC).", "r²SCAN+rVV10 force constants in VASP, 4 runs (97 to 104 atoms): 426 to 750 s each on 16 vCPUs (AMD EPYC, Intel Xeon).", "r²SCAN+rVV10 elastic constants in VASP, 6 runs (97 to 104 atoms): 705 to 1,353 s each on 16 vCPUs (AMD EPYC).", "HSE06 levels in VASP, 4 runs (97 to 104 atoms): 166 to 321 s each on 16 vCPUs (AMD EPYC, Intel Xeon).", "r²SCAN optical spectrum in VASP, 4 runs (97 to 104 atoms): 562 to 1,155 s each on 16 vCPUs (AMD EPYC, Intel Xeon)."]}